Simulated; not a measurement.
{"material": "P-6m2 TaN(10-10) on Fm-3m ErAs(100)", "family": "joints between two conductors", "design": {"substrate": "ErAs", "film": "TaN P-6m2", "fit": 1}, "method": "One abrupt interface between two stoichiometric slabs in vacuum, at 0 K, with the film strained to the substrate. Indices are on the axes of each space group's standard setting. Each crystal was relaxed beforehand in r²SCAN+rVV10 in VASP. The learned potential PET-MAD ranked its faces and endings, and with D3 chose the arrangement, and but for magnetic metals and some other magnets set the film's thinning and inner displacements and each slab's far face, which DFT holds as they are. r²SCAN+rVV10 in our DFT code (PAW, 480 eV, dipole correction) relaxed up to 6 Å on each side of the interface, and the same atoms of each slab alone, for up to three pairs of endings. The values are those of the pair with the highest work of separation less the cost of its two cuts, which is the potential's less what the bare slabs gain in DFT.", "check_against_measurements": {"summary": "The works were compared with published values for 30 pairs. The 6 pairs of solid elements, whose values rest on estimated surface energies, were 0.27 J/m² off (root mean square), but the 24 of a metal on a carbide, nitride or boride, mostly measured as liquid drops and then raised by 28% (the median by which the solid metals' calculated surface energies exceed their liquids' measured surface tensions), were 1.3 J/m² too high on average, and their differences hardly beat predicting none (1.15 against 1.26 J/m²). The work functions of 41 faces, nearly all of elements, were 0.31 eV off, and 0.11 eV too low on average. Works between other compounds, and the distance, are unchecked. About a fifth of the library was added after this comparison: most of its magnets, ordered alloys and semimetals, every crystal of over 24 atoms, and those with Pr, Nd or a noble gas.", "properties": {"work of separation": {"bar": "missed, with an error in a change of 1.18 J/m², against a bar of 0.45 and 1.44 for predicting no change", "least_change_taken_as_resolved": "1.45 J/m²"}, "contact potential": {"bar": "missed, with an error in a change of 0.41 eV, against a bar of 0.30 and 0.82 for predicting no change", "least_change_taken_as_resolved": "0.45 eV"}}}, "known_limit": "Where our DFT code holds a lanthanide's 4f shell in the core, it uses pslibrary's PAW files with an added f projector. That projector was set by agreement with VASP, so a repeat in VASP isn't wholly independent.", "warnings": ["The 4f electrons of Er are held in the core, as for a trivalent atom, by pslibrary's PAW files with an added f projector that was set by agreement with VASP.", "Nothing tests how far the two crystals would react in time, or whether this interface could be grown. Other faces, endings or oxygen contents can give very different values."], "caution": "Some of these results are doubtful; see the notes after them.", "substrate": {"formula": "ErAs", "space_group": "Fm-3m", "lattice_lengths_A": [5.739, 5.739, 5.739], "face": "(100)", "cells_in_the_ending": 1, "outer_planes_before_relaxing": "ErAs, ErAs at 2.9 Å", "on_the_relaxed_bare_face": "each element's outermost atom lies at a depth of 0.0 Å for As and 0.2 Å for Er", "bare_work_function_eV": 4.09}, "film": {"formula": "TaN", "space_group": "P-6m2", "lattice_lengths_A": [2.931, 2.931, 2.881], "face": "(10-10)", "cells_in_the_ending": 1, "outer_planes_before_relaxing": "N, Ta at 0.8 Å, N at 2.5 Å", "on_the_relaxed_bare_face": "each element's outermost atom lies at a depth of 0.0 Å for N and 0.6 Å for Ta", "note": "The lattice lengths are the unstrained crystal's, and the bare levels the strained film's.", "bare_work_function_eV": 5.49}, "fit": "2 cells of TaN(10-10) on 1 of ErAs(100), with [1-21-3] along [011], in 16.5 Å² and 30 atoms; the film is strained by −0.4% and −2.1% in the plane and +0.7% along its normal", "values": {"work_of_separation_J_per_m2": 0.86, "shortest_distance_across_A": 2.55, "contact_potential_eV": 1.4}, "standard_errors": {}, "definitions": {"work_of_separation_J_per_m2": "The energy to part the interface into two relaxed slabs, with the film still strained.", "shortest_distance_across_A": "The shortest distance between an atom of the substrate and one of the film.", "contact_potential_eV": "The film's work function less the substrate's, on the bare faces that join."}, "search": ["the learned potential PET-MAD, with D3's dispersion, relaxed 32 placings, and has a work of separation of 0.94 J/m² for this one", "ErAs ends, before relaxing and in one cell of its face, in ErAs, ErAs at 2.9 Å", "TaN ends, before relaxing and in one cell of its face, in N, Ta at 0.8 Å, N at 2.5 Å", "the potential has no spin, and was given Y in place of Er"], "other_endings": [], "bonding": "shortest distance across 2.55 Å (N–Er, the film's atom first); contacts within 1.17 times their covalent radii and 0.7 Å of both atoms' shortest: N–Er 6.1 per nm² at 2.55 Å", "structure": {"cell_A": [[4.058, 0.0, 0.0], [0.0, 4.058, 0.0], [0.0, 0.0, 38.4]], "symbols": "Er As Er As Er As Er As Er As Ta N Ta N Ta N Ta N Ta N Ta N Ta N Ta N Ta N Ta N", "substrate_atoms": 10, "positions_from_the_learned_potential_A": [[4.05, 0.0, 6.65], [2.03, 2.03, 6.5], [2.03, 2.03, 9.45], [4.05, 0.0, 9.49], [0.0, 0.0, 12.38], [2.03, 2.03, 12.38], [2.03, 2.03, 15.29], [0.0, 0.0, 15.29], [4.06, 0.05, 18.43], [2.03, 2.05, 18.1], [2.0, 0.27, 31.9], [4.03, 0.27, 31.03], [0.99, 1.28, 29.35], [3.02, 1.28, 28.49], [2.0, 0.26, 26.8], [4.03, 0.26, 25.94], [1.0, 1.28, 24.23], [3.03, 1.27, 23.4], [4.04, 2.29, 21.64], [4.04, 0.25, 20.88], [4.03, 2.3, 31.9], [2.0, 2.3, 31.03], [3.02, 3.31, 29.35], [0.99, 3.31, 28.49], [4.03, 2.29, 26.8], [2.01, 2.29, 25.94], [3.02, 3.3, 24.23], [0.99, 3.31, 23.4], [2.01, 0.26, 21.64], [2.01, 2.3, 21.04]], "relaxed_positions_A": [[4.05, 0.0, 6.65], [2.03, 2.03, 6.5], [2.03, 2.03, 9.45], [4.05, 0.0, 9.49], [0.0, 0.0, 12.38], [2.03, 2.03, 12.38], [2.03, 2.03, 15.24], [-0.0, 0.0, 15.26], [4.05, 0.05, 18.21], [2.02, 2.03, 18.12], [2.01, 0.25, 31.75], [4.04, 0.25, 30.89], [0.99, 1.27, 29.2], [3.02, 1.26, 28.34], [2.01, 0.25, 26.65], [4.04, 0.25, 25.8], [1.0, 1.26, 24.09], [3.03, 1.25, 23.24], [4.04, 2.27, 21.51], [4.04, 0.23, 20.75], [4.04, 2.28, 31.75], [2.01, 2.28, 30.89], [3.02, 3.29, 29.2], [0.99, 3.29, 28.34], [4.04, 2.28, 26.65], [2.01, 2.28, 25.8], [3.02, 3.29, 24.09], [0.99, 3.3, 23.25], [2.01, 0.24, 21.51], [2.01, 2.29, 20.94]], "largest_force_eV_per_A": 0.022}, "notes_on_the_results": {"warnings": ["ErAs has few states at its Fermi level, which its faces, strain or doping can therefore move, and it's calculated without spin–orbit coupling."]}, "run_times": ["structure search with the learned potential PET-MAD and D3 (30 atoms): 52 s on 16 vCPUs (AMD EPYC).", "r²SCAN+rVV10 relaxation of a slab in our DFT code, 3 runs (10 to 30 atoms): 16 to 54 s each on 16 vCPUs (AMD EPYC).", "r²SCAN+rVV10 single point of a slab in our DFT code, 3 runs (10 to 30 atoms): 22 to 79 s each on 16 vCPUs (AMD EPYC)."]}